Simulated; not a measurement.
{"formula": "C24H28LiN8S4Sm", "space_group": "I-4", "property": "Bader charges", "method": {"name": "r²SCAN+rVV10, with Bader's analysis of the density", "program": "our DFT code", "known_error": "In our tests on ten compounds of lanthanides with 4f in the core, our DFT code's charge on the lanthanide was 0.03 to 0.08 e higher than VASP's, and no other element's differed by more."}, "notes": ["Sites are numbered by element in the order of the structure's list, and are given only where an element's atoms differ by 0.05 e or more.", "A Bader charge is not an oxidation state: in a salt it's usually smaller, and in an alloy it also counts how the atoms share the space.", "Our own script averages the atoms' charges, and gives any maximum of the density on a bond between two like atoms of a non-metal or metalloid to those atoms.", "The remaining notes are on the crystal's structure and ground state.", "Sm is calculated as trivalent, with its 4f electrons held in the core, so their moment and levels are left out. Its PAW file is pslibrary's, regenerated with an added f projector that was set by agreement with VASP.", "Sm's empty 4f level may really lie below the conduction band, and narrow the gap.", "The gap in r²SCAN+rVV10 is usually too narrow, unless a real 4f level lies inside it."], "caution": "The crystal's structure or ground state is in some doubt; see the notes after the results.", "structure": {"cell": {"a": 10.582, "c": 12.701}, "sites": [["Li", "2a", 0, 0, 0], ["Sm", "2c", 0, 0.5, 0.25], ["C", "8g", 0.0296, 0.1517, 0.798], ["C", "8g", 0.0648, 0.1604, 0.6929], ["C", "8g", 0.099, 0.807, 0.8303], ["C", "8g", 0.081, 0.7717, 0.1603], ["C", "8g", 0.1103, 0.7793, 0.4492], ["C", "8g", 0.1166, 0.8169, 0.3366], ["N", "8g", 0.0794, 0.734, 0.2628], ["N", "8g", 0.1089, 0.1068, 0.8717], ["H", "8g", -0.001, 0.1954, 0.6348], ["H", "8g", 0.0233, 0.7269, 0.4643], ["H", "8g", 0.0994, 0.7043, 0.8399], ["H", "8g", 0.1275, 0.8465, 0.9057], ["H", "8g", 0.1685, 0.8309, 0.77], ["H", "8g", 0.1163, 0.8626, 0.4994], ["H", "8g", 0.1883, 0.7161, 0.4695], ["S", "8g", 0.0449, 0.6561, 0.0704]], "relaxed_in": "r²SCAN+rVV10", "starting_structure": "a measured one from the Crystallography Open Database"}, "values": {"mean_charges_e": {"Li": 0.92, "Sm": 2.06, "C": 0.3, "N": -1.33, "H": 0.05, "S": -0.26}, "charges_of_unlike_sites_e": {"C1": 0.55, "C2": -0.02, "C3": -0.02, "C4": 0.82, "C5": -0.04, "C6": 0.55, "H1": 0.06, "H2": 0.06, "H3": 0.06, "H4": 0.04, "H5": 0.04, "H6": 0.02, "H7": 0.08}, "mean_basin_volumes_Å3": {"Li": 3.9, "Sm": 17.0, "C": 9.1, "N": 14.9, "H": 6.3, "S": 29.6}}, "ground_state": {"method": "r²SCAN+rVV10", "program": "our DFT code", "energy_above_hull_meV_per_atom": 163, "magnetic_order_without_4f_moments": "none"}, "notes_on_the_results": {"notes": ["The basins leave out 8% of the cell, where the density is under 0.001 electrons per bohr³.", "The remaining notes are on the crystal's structure and ground state.", "The crystal's relaxation moved far from the starting structure.", "Its volume ends 12% smaller and its cell's c ends 8% shorter than in the measured structure from which it began, which is beyond the usual error.", "The crystal's strongest bonds, judged by their lengths, formed separate groups or atoms before its relaxation, and now form a three-dimensional network."]}, "run_times": {"this_property": ["Our DFT code, r²SCAN+rVV10 single point with Bader charges (66 atoms, 4×4×4 k-mesh): 32 s on 16 vCPUs (AMD EPYC)."]}}